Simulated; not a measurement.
{"formula": "C14H9IN4O2", "space_group": "P2_1", "property": "relaxed structure and formation energy", "method": {"name": "r²SCAN+rVV10", "program": "dft", "known_error": "On molecular and organic crystals with hydrogen in our tests, none with a Hubbard U, it put 14 formation energies 0.1 eV per atom below their measured enthalpies, and made volumes 5% too small, on average. Its competing phases and elements may have used any of our builds. Put on one zero, their energies agreed within 0.13 meV per atom in nine of ten, but about one magnetic run in fifty ended in another state."}, "notes": ["The values with spin–orbit coupling rest on a further run, with no atom moved. All the others leave it out.", "The hull is built from a list of measured and predicted phases of these elements, in the same method. Most of those were relaxed by a learned potential and then loosely by DFT, which in a few left the potential's cell as it was.", "The formation energy leaves out zero-point energy, which matters with so much hydrogen.", "The cohesive energy is relative to free atoms, and not to free molecules.", "An organic compound can lie far above the hull and still keep, since its bonds change only over high barriers.", "The groups are judged by their atoms' distances, and leave out bonds to metals.", "A label such as C1 counts that element's sites, in the structure's order.", "The formation energy is relative to graphite, H₂ molecules, O₂ molecules, N₂ molecules and solid I₂.", "Our list of phases has no other structure of this formula, so none was compared."], "caution": "Some of these results are doubtful; see the notes after them.", "values": {"formation_energy_eV_per_atom": 0.073, "energy_above_hull_meV_per_atom": 423, "cohesive_energy_eV_per_atom": 5.1, "band_gap_eV": 1.85, "gap_is_direct": false, "least_direct_gap_eV": 1.87, "density_g_per_cm3": 1.99, "volume_Å3_per_atom": 10.92, "magnetic_order": "none", "formation_energy_with_spin_orbit_eV_per_atom": 0.074, "band_gap_with_spin_orbit_eV": 1.81, "least_direct_gap_with_spin_orbit_eV": 1.83, "covalent_groups_of_non_metals_per_formula_unit": {"C14H9IN4O2": 1}, "dimensions_of_bonding": 0, "is_polar": true, "nearest_neighbours_Å": {"C–H": 1.08, "O–N": 1.22, "N–N": 1.29, "C–N": 1.35, "C–C": 1.38, "C–I": 2.11}, "neighbours": {"C1, C2, C3, C4, C5, C7, C10 and C13": "1 H at 1.08 to 1.09 Å and 2 C at 1.39 to 1.40 Å (C–C–C 119 to 122°)", "C6": "1 H at 1.08 Å, 1 N at 1.35 Å and 1 C at 1.38 Å (N–C–C 104°)", "C8, C11 and C12": "2 C at 1.38 to 1.46 Å and 1 N at 1.37 to 1.46 Å", "C9": "3 C (2 at 1.40 and 1 at 1.46 Å)", "C14": "2 C at 1.39 and 1.40 Å (121° apart) and 1 I at 2.11 Å", "H1, H2, H3, H4, H5, H6, H7, H8 and H9": "1 C at 1.08 to 1.09 Å", "O1 and O2": "1 N at 1.22 to 1.23 Å", "N1": "2 C at 1.35 and 1.41 Å and 1 N at 1.35 Å", "N2": "2 O at 1.22 and 1.23 Å (125° apart) and 1 C at 1.46 Å", "N3": "2 N at 1.29 and 1.35 Å (107° apart)", "N4": "1 N at 1.29 Å and 1 C at 1.37 Å (N–N–C 110°)", "I": "1 C at 2.11 Å"}, "lowest_mixture_of_other_formulas": [{"formula": "C", "share_of_atoms": 0.438}, {"formula": "NH4CH2O2N", "space_group": "Ibam", "share_of_atoms": 0.229, "formation_energy_eV_per_atom": -0.731, "structure_is_from": "the Materials Project"}, {"formula": "NH4I", "space_group": "P4/nmm", "share_of_atoms": 0.2, "formation_energy_eV_per_atom": -0.499, "structure_is_from": "the Materials Project"}, {"formula": "NH4HCO3", "space_group": "Pccn", "share_of_atoms": 0.083, "formation_energy_eV_per_atom": -0.965, "structure_is_from": "the Materials Project"}, {"formula": "N2", "space_group": "P4_2/mnm", "share_of_atoms": 0.05, "formation_energy_eV_per_atom": -0.047, "structure_is_from": "the Materials Project"}], "energy_above_that_mixture_meV_per_atom": 423}, "structure": {"cell": {"a": 5.457, "b": 10.958, "c": 11.005, "beta": 95.35}, "sites": [["C", "2a", -0.0034, 0, 0.0172], ["C", "2a", 0.0283, 0.6758, 0.4817], ["C", "2a", 0.0542, 0.4499, 0.0982], ["C", "2a", 0.0387, 0.304, 0.696], ["C", "2a", 0.0905, 0.7112, 0.3676], ["C", "2a", 0.0801, 0.1628, 0.2498], ["C", "2a", 0.0965, 0.9776, 0.8106], ["C", "2a", 0.1562, 0.2368, 0.4643], ["C", "2a", 0.1935, 0.0809, 0.0438], ["C", "2a", 0.2271, 0.3642, 0.6447], ["C", "2a", 0.2434, 0.1265, 0.1684], ["C", "2a", 0.2804, 0.3324, 0.5278], ["C", "2a", 0.2866, 0.061, 0.8331], ["C", "2a", 0.3308, 0.1144, 0.9475], ["H", "2a", -0.0082, 0.329, 0.7861], ["H", "2a", 0.0636, 0.9373, 0.7206], ["H", "2a", 0.1183, 0.6701, 0.7585], ["H", "2a", 0.12, 0.4779, 0.9112], ["H", "2a", 0.119, 0.5998, 0.5298], ["H", "2a", 0.2099, 0.3891, 0.1161], ["H", "2a", 0.236, 0.6636, 0.3265], ["H", "2a", 0.3293, 0.4377, 0.6919], ["H", "2a", 0.3972, 0.0856, 0.7603], ["O", "2a", 0.3665, 0.9483, 0.4654], ["O", "2a", 0.4058, 0.4362, 0.3627], ["N", "2a", 0.225, 0.1956, 0.351], ["N", "2a", 0.4552, 0.4098, 0.4705], ["N", "2a", 0.4655, 0.1785, 0.3351], ["N", "2a", 0.4758, 0.137, 0.2255], ["I", "2a", 0.4125, 0.7584, 0.0374]], "relaxed_in": "r²SCAN+rVV10", "before_relaxation": {"source": "a measured one from the Crystallography Open Database", "space_group": "P2_1", "cell": {"a": 5.474, "b": 11.366, "c": 11.235, "beta": 93.82}, "sites": [["C", "2a", 0.0113, 0, 0.0268], ["C", "2a", 0.0154, 0.6719, 0.4804], ["C", "2a", 0.0393, 0.4519, 0.084], ["C", "2a", 0.0448, 0.3003, 0.6884], ["C", "2a", 0.077, 0.7083, 0.3676], ["C", "2a", 0.0904, 0.1643, 0.2511], ["C", "2a", 0.107, 0.9803, 0.8233], ["C", "2a", 0.1639, 0.2328, 0.4626], ["C", "2a", 0.2002, 0.0788, 0.0504], ["C", "2a", 0.2245, 0.3592, 0.6327], ["C", "2a", 0.25, 0.1247, 0.1712], ["C", "2a", 0.2809, 0.3273, 0.5188], ["C", "2a", 0.291, 0.0614, 0.842], ["C", "2a", 0.3379, 0.1139, 0.9527], ["H", "2a", 0.005, 0.3233, 0.7661], ["H", "2a", 0.0794, 0.9437, 0.7476], ["H", "2a", 0.083, 0.6749, 0.753], ["H", "2a", 0.0872, 0.4782, 0.9103], ["H", "2a", 0.0951, 0.6061, 0.5179], ["H", "2a", 0.1735, 0.3994, 0.0976], ["H", "2a", 0.2038, 0.6692, 0.3295], ["H", "2a", 0.3102, 0.4221, 0.6725], ["H", "2a", 0.388, 0.082, 0.7781], ["O", "2a", 0.3679, 0.9369, 0.4845], ["O", "2a", 0.4001, 0.4264, 0.3558], ["N", "2a", 0.2332, 0.1904, 0.3494], ["N", "2a", 0.4619, 0.4039, 0.4556], ["N", "2a", 0.4699, 0.1676, 0.334], ["N", "2a", 0.4806, 0.1281, 0.2264], ["I", "2a", 0.4106, 0.752, 0.034]]}}, "measured": ["Measured at 190 K: a = 5.474 Å, b = 11.366 Å, c = 11.235 Å and β = 93.82° (Ramana et al., CrystEngComm, 2013; COD 7209873). The relaxed volume is 6.1% smaller. In the measured cell, the relaxed fractional coordinates put every atom but H within 0.24 Å of its measured place, and every H within 0.34 Å. A measured place of H is often rough, above all where it was found with X-rays, which hardly see H and put it too near the atom that it is bonded to. One N atom's 2 nearest O in the measured crystal lie at a mean of 1.18 Å, and in the relaxed one the same atoms lie at a mean of 1.22 Å. Either the calculation or the measurement may be at fault, since published coordinates are often much less sure than the cell."], "notes_on_the_results": {"notes": ["DFT reaches this structure both by itself and after a learned potential has taken the relaxation's first steps. No distortion of lower symmetry was looked for, except any that an order of spins or orbitals brings, so the crystal may be unstable against one.", "Its volume ends 6% smaller than in the measured structure from which it began. The calculation leaves out thermal and zero-point expansion.", "The strongest bonds, judged by their lengths, form separate C₁₄H₉O₂N₄I groups, and the shortest contact between those is H–H at 2.21 Å. Between atoms other than H it is O–N at 2.98 Å.", "No moments survive from a start with parallel spins.", "The band gap is indirect, from the zone-boundary point k = (0.5, 0, −0.5) to the zone-boundary point k = (0.5, 0, 0). At their nearest, the two edges' k-points lie 0.29 Å⁻¹ apart. The least direct gap lies at the zone-boundary point k = (0.5, 0, −0.5). Here k is in the reciprocal axes of the conventional cell.", "In our tests on crystals of molecules, so narrow a gap in r²SCAN+rVV10 was typically 25 to 40% narrower than HSE06's, which may itself be too narrow."]}, "run_times": {"relaxation_and_ground_state": ["The learned potential PET-MAD, first guess at the structure, which DFT may not use (60 atoms): 28 s on 4 vCPUs (Intel Xeon).", "r²SCAN+rVV10 single point, 3 runs (60 atoms, 12 k-points): from 8 s to 19 s (spin-polarised) on 16 vCPUs (AMD EPYC), summing to 43 s.", "r²SCAN+rVV10 relaxation, 4 runs (60 atoms): from 16 s (16 k-points, 2 steps) to 48 s (12 k-points, 14 steps) on 16 vCPUs, summing to 2.4 min.", "r²SCAN+rVV10 single point with band energies, 3 runs (60 atoms, 16 k-points): from 16 s (bands at 22 k-points) to 30 s (bands at 67 k-points) on 16 vCPUs (AMD EPYC), summing to 68 s.", "r²SCAN+rVV10+SOC single point with band energies (60 atoms, 12 k-points, bands at 14 k-points): 42 s on 16 vCPUs (AMD EPYC).", "Together these used 80 vCPU-minutes."]}}